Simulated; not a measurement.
{"formula": "Rb4LaNp3Se8", "space_group": "R-3m", "property": "orbital make-up of the electronic states", "method": {"name": "r²SCAN+rVV10, with Löwdin's projections of the states", "program": "our DFT code", "known_error": "In our tests on 61 crystals, our DFT code and VASP agreed within 0.05 eV on a centre and 1 point on a share nine times in ten, but another choice of orbitals often changes a share by 10 to 60% of itself, and typically moves a centre by 0.1 eV, or by 0.3 for an early metal's d and 0.7 for a metal's p."}, "notes": ["Our DFT code projects the states on free atoms' orbitals, made orthogonal by Löwdin's method, and our own script averages over energy, so counts and shares are approximate.", "A shell's centre is the mean energy of the middle 80% of its filled states, over all its element's atoms, and its marks are the means around their 10% and 90% points. Its count includes its share of the bonds, so a formally empty shell has one too.", "Energies are from the valence-band top, and states are counted down to −12 eV, or −17 for Rb 4p, La 5d, Np 6d and Se 4p. A shell may have gaps between its marks, so its centre is a mean and needn't be a level. Weight in a distant band can pull a mark far out, and the centre too.", "In reality the 5f states of Np are much changed by spin–orbit coupling and by correlation, which are left out, so their figures are only a rough guide.", "The shares of the highest filled and the lowest empty state are means over any states that are degenerate with them. Those within 0.3 eV can differ, since a flatter band nearby can outweigh that state.", "The rest of the states lies in shells that aren't named, such as most elements' outer s, or in no orbital, as between the atoms. Most metals' empty p shells aren't projected on, so their neighbours' counts and shares take in part of that weight.", "The d shells of La and Np are wide enough to take in part of the neighbours' states, so their weight in the filled states can be too high.", "The f shell of La is empty in the free atom, so its count is mixed in from other states, and its weight in the filled states depends much on the projection.", "These states are calculated without spin–orbit coupling, which would split Rb 4p and Se 4p.", "The remaining notes are on the crystal's structure and ground state.", "A partly filled 5f shell has several states in r²SCAN, and a calculation can end in one that is up to 0.1 eV per atom above the lowest, with another gap and another ranking of the magnetic orders.", "The ground state's moments on neptunium are the spins alone, without the orbital moments that spin–orbit coupling brings. The real moments on neptunium, and their order, may be quite different, or they may vanish.", "r²SCAN puts the filled 5f levels of neptunium too high and the empty ones too low, so the real gap may be much wider than r²SCAN's.", "With spin–orbit coupling a gap in r²SCAN+rVV10 is usually too narrow, so it needn't be nearer the real one than the gap without.", "r²SCAN+rVV10 can choose the wrong magnetic order, or give one to a crystal that really has none."], "caution": "The crystal's structure or ground state is in some doubt; see the notes after the results.", "structure": {"cell": {"a": 8.715, "c": 23.676}, "sites": [["Rb", "3a", 0, 0, 0], ["Rb", "9e", 0.5, 0, 0], ["La", "3b", 0, 0, 0.5], ["Np", "9d", 0.5, 0, 0.5], ["Se", "6c", 0, 0, 0.2337], ["Se", "18h", 0.1645, 0.8355, 0.099]], "relaxed_in": "r²SCAN+rVV10", "starting_structure": "a calculated one from the Alexandria database"}, "values": {"filled_shells": {"Rb 4p": {"electrons_per_atom": 6.0, "centre_eV": -11.59, "lower_mark_eV": -12.0, "upper_mark_eV": -11.4}, "La 5d": {"electrons_per_atom": 1.7, "centre_eV": null, "lower_mark_eV": null, "upper_mark_eV": -1.9}, "La 4f": {"electrons_per_atom": 0.2, "centre_eV": -2.03, "lower_mark_eV": -3.0, "upper_mark_eV": -0.9}, "Np 6d": {"electrons_per_atom": 1.9, "centre_eV": null, "lower_mark_eV": null, "upper_mark_eV": -2.3}, "Np 5f": {"electrons_per_atom": 4.2, "centre_eV": -0.5, "lower_mark_eV": -1.7, "upper_mark_eV": -0.2}, "Se 4p": {"electrons_per_atom": 4.8, "centre_eV": -2.61, "lower_mark_eV": -3.6, "upper_mark_eV": -1.9}}, "shares_within_0.3_eV_of_the_valence_band_top_percent": {"Np 5f": 84, "Se 4p": 12, "Np 6d": 2, "La 5d": 1, "the rest": 1}, "shares_within_0.3_eV_of_the_conduction_band_bottom_percent": {"Np 6d": 47, "La 5d": 15, "Np 5f": 15, "Se 4p": 7, "La 4f": 1, "the rest": 16}, "shares_of_the_highest_filled_state_percent": {"Np 5f": 76, "Se 4p": 22, "the rest": 2}, "shares_of_the_lowest_empty_state_percent": {"Np 6d": 61, "La 5d": 15, "Se 4p": 7, "the rest": 17}, "other_spins_edge_below_the_valence_band_top_eV": 1.55, "other_spins_edge_above_the_conduction_band_bottom_eV": 0.35, "top_and_bottom_have_opposite_spins": false}, "ground_state": {"method": "r²SCAN+rVV10", "program": "our DFT code", "energy_above_hull_meV_per_atom": 0, "magnetic_order": "ferromagnetic", "kind_of_order_is_decided_in_this_method": false}, "notes_on_the_results": {"notes": ["Part of La 5d lies far down, among the s bands, which pull its lower mark down to −11.3 eV, and can pull its centre too, which comes out at −3.57 eV, so neither is given as a value.", "Part of Np 6d lies far down, among the s bands, which pull its lower mark down to −12.7 eV, and can pull its centre too, which comes out at −4.00 eV, so neither is given as a value.", "The highest energy at which Rb 4p holds most of the states is −11.15 eV, and the next band begins 6.80 eV above that.", "The remaining notes are on the crystal's structure and ground state.", "The magnetic order is undecided, since the lowest states are too close to rank with confidence.", "The gap depends on the order: in r²SCAN+rVV10 and on the same k-points, another state, with opposed spins and no net moment, has a gap that is 0.19 eV wider."]}, "run_times": {"this_property": ["Our DFT code, r²SCAN+rVV10 single point with density of states (16 atoms, 4×4×4 k-mesh, 8×8×8 k-mesh for the density of states, spin-polarised): 4.6 min on 16 vCPUs (AMD EPYC)."]}}